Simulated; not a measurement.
{"formula": "Mg3(TeO3)2Br2", "space_group": "C2/m", "property": "spin–orbit splittings at the band edges", "method": {"name": "r²SCAN with spin–orbit coupling", "program": "dft", "known_error": "In our tests on 11 semiconductors with no atom heavier than tellurium, r²SCAN's split-off energies were typically 5% under the measured ones (in Carrier and Wei, arXiv:cond-mat/0403409), while its gaps are usually too narrow, and its spin splittings have had only one test against measurement (Sakano et al., arXiv:1205.3005)."}, "notes": ["The bands, and so the gap, were made self-consistent with spin–orbit coupling, with no atom moved.", "The crystal has an inversion, which with time reversal keeps every level twofold, so no band's spins are split.", "Coordinates of k are in the reciprocal axes of the conventional cell.", "The remaining notes are on the crystal's structure and ground state.", "The gap in r²SCAN+rVV10 is typically 20 to 30% too narrow, by our tests."], "structure": {"cell": {"a": 9.495, "b": 6.49, "c": 8.055, "beta": 112.03}, "sites": [["Mg", "2a", 0, 0, 0], ["Mg", "4i", 0.4375, 0, 0.1456], ["Te", "4i", 0.1495, 0, 0.7336], ["Br", "4i", 0.2774, 0, 0.3559], ["O", "4i", 0.3562, 0, 0.8714], ["O", "8j", 0.0839, 0.1951, 0.862]], "relaxed_in": "r²SCAN+rVV10", "starting_structure": "a calculated one, made by putting other elements into a structure from the Materials Project or the Crystallography Open Database and relaxing it with the learned potential PET-OMat"}, "values": {"r²SCAN_gap_without_the_coupling_eV": 3.74, "r²SCAN_gap_with_the_coupling_eV": 3.69, "valence_top_at": "near k = (0, 0.58, 0)", "conduction_bottom_at": "near k = (0, 0.35, 0)", "valence_spin_splitting_meV": 0, "valence_spin_splitting_coefficient_α_eV_Å": 0, "conduction_spin_splitting_meV": 0, "conduction_spin_splitting_coefficient_α_eV_Å": 0}, "ground_state": {"method": "r²SCAN+rVV10", "program": "dft", "energy_above_hull_meV_per_atom": 10, "magnetic_order": "none"}, "notes_on_the_results": {"notes": ["Without the coupling, neither edge is a threefold level that lies clear of the other bands, so no split-off energy is given."]}, "run_times": {"this_property": ["r²SCAN single point, 2 runs (13 atoms): 11 s (48 k-points) and 36 s (192 k-points) on 4 vCPUs (Intel Xeon).", "r²SCAN single point with band energies (13 atoms, 48 k-points, bands at 108 k-points): 16 s on 16 vCPUs (Intel Xeon).", "r²SCAN single point with band energies, 2 runs (13 atoms, 48 k-points): 14 s (bands at 17 k-points) and 17 s (bands at 29 k-points) on 4 vCPUs (Intel Xeon).", "r²SCAN+SOC single point with band energies (13 atoms, 48 k-points, with a search for the band edges over many further k-points): 16 s on 16 vCPUs (Intel Xeon).", "Together these used 14 vCPU-minutes."]}}